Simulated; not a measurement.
{"material": "Ag(001) on ZrC(001) (rock salt structure)", "family": "metal films on conducting carbides and nitrides", "design": {"metal": "Ag(001)", "substrate": "ZrC(001)"}, "interface": "Ag(001) on ZrC(001) (rock salt structure)", "metal_structure": "fcc", "model": "A clean film on a clean face, at 0 K. It is strained to a common cell with at least six of its atoms to a layer, and never to a smaller one or a multiple of that, even where the two lattices match, so it usually meets the face at many different sites. The work of adhesion is the work to part them, or twice the metal's surface energy if that is less. The contact angle follows from it by the Young–Dupré equation.", "method": "r²SCAN+rVV10 with PAW at 450 eV, in the DFT code. The learned potential PET-MAD searched for the face's reconstruction and the film's placing, and DFT relaxed the lowest that it found, with the ceramic's lower half held and the film's outer layers rigid. There is no dipole correction. Each material's crystal and surface energy, and an insulator's band edges, were calculated once beforehand, and aren't among this design's timed runs.", "check_against_measurements": {"summary": "The work of adhesion was compared with published wetting, mostly read at second hand (Samsonov 1980, Xiao 1996, Nicholas 1998, Frage 2002, and others). Nearly all is of liquid drops, whose works were divided by 0.78, the median ratio of the liquids' measured tensions to the calculated surface energies. Only six pairs on these crystals were scored, too few for a verdict. Changes between Ag, Cu, Co and Ni on TiN were 0.89 J/m² off, against 1.68 for predicting none. The one change of substrate was 2.7 J/m² off, against a single doubtful angle for Co on ZrN, so the least change is supported only for a change of metal. On TiN and TiC, Ag, Cu, Co and Sn came out 0.5 to 1.2 J/m² too high. Pairs that reacted in the laboratory or were disputed were left out, though some are allowed here, such as Co on TiC. The angle was not scored, and the height is unchecked. Those six are all on the rock salt structure. Two that were found later, Cu on Mo₂C and Ag on Ti₂SnC, were missed by 0.1 and 0.2 J/m². The second was calculated to wet fully, so its value is just twice silver's surface energy. The other structures are unchecked, as are films of Sb, Bi and compounds.", "properties": {"work of adhesion": {"bar": "missed, with an error in a change of 1.30 J/m² where at most 0.45 was allowed, on 4 independent changes where 8 were needed", "least_change_taken_as_resolved": "1.5 J/m²"}}}, "work_of_adhesion_J_per_m2": 1.57, "work_to_part_J_per_m2": 1.57, "work_to_part_before_sides_relax_J_per_m2": 1.74, "work_to_part_by_PET_MAD_J_per_m2": 1.19, "given_back_as_sides_relax_J_per_m2": {"film": 0.15, "ceramic": 0.01}, "contact_angle_degrees": 78, "metal_surface_energy_J_per_m2": 1.29, "ceramic_surface_energy_mean_of_both_faces_J_per_m2": 2.0, "first_layer_above_highest_ceramic_atom_angstrom": 2.43, "first_layer_to_nearest_ceramic_atom": {"Ag–Zr": {"least_angstrom": 2.86, "mean_angstrom": 2.94, "film_atoms": 13, "film_atoms_near_the_least": 13, "near_means_within_angstrom": 0.35}, "Ag–C": {"least_angstrom": 2.32, "mean_angstrom": 2.74, "film_atoms": 13, "film_atoms_near_the_least": 7, "near_means_within_angstrom": 0.35}}, "in_the_top_angstrom_of_a_cell_of_the_bare_face": "1 C and 1 Zr", "area_angstrom2": 110.6, "film_principal_strains": [0.0121, 0.0121], "angle_as_laid_between_film_shortest_in_plane_bond_and_face_shortest_repeat_degrees": 37.9, "k_mesh": [3, 3, 1], "structure_relaxed_by_PET_MAD": {"cell_angstrom": [[3.326, 9.977, 0.0], [-9.977, 3.326, 0.0], [0.0, 0.0, 26.652]], "elements": ["Zr", "Zr", "Zr", "Zr", "Zr", "Zr", "Zr", "Zr", "Zr", "Zr", "C", "C", "C", "C", "C", "C", "C", "C", "C", "C", "Zr", "Zr", "Zr", "Zr", "Zr", "Zr", "Zr", "Zr", "Zr", "Zr", "C", "C", "C", "C", "C", "C", "C", "C", "C", "C", "Zr", "Zr", "Zr", "Zr", "Zr", "Zr", "Zr", "Zr", "Zr", "Zr", "C", "C", "C", "C", "C", "C", "C", "C", "C", "C", "Zr", "Zr", "Zr", "Zr", "Zr", "Zr", "Zr", "Zr", "Zr", "Zr", "C", "C", "C", "C", "C", "C", "C", "C", "C", "C", "Ag", "Ag", "Ag", "Ag", "Ag", "Ag", "Ag", "Ag", "Ag", "Ag", "Ag", "Ag", "Ag", "Ag", "Ag", "Ag", "Ag", "Ag", "Ag", "Ag", "Ag", "Ag", "Ag", "Ag", "Ag", "Ag", "Ag", "Ag", "Ag", "Ag", "Ag", "Ag", "Ag", "Ag", "Ag", "Ag", "Ag", "Ag", "Ag", "Ag", "Ag", "Ag", "Ag", "Ag", "Ag", "Ag", "Ag", "Ag", "Ag", "Ag", "Ag", "Ag"], "positions_angstrom": [[-4.988, 4.988, 5.564], [-4.988, 8.314, 5.564], [-4.988, 11.639, 5.564], [-1.663, 4.988, 5.564], [-1.663, 8.314, 5.564], [-4.988, 1.663, 5.564], [-8.314, 4.988, 5.564], [1.663, 4.988, 5.564], [1.663, 8.314, 5.564], [-1.663, 1.663, 5.564], [-6.651, 3.324, 5.5], [-6.651, 6.65, 5.5], [-6.651, 9.976, 5.5], [-3.325, 3.324, 5.5], [-3.325, 6.65, 5.5], [-3.325, 9.976, 5.5], [-6.651, 13.301, 5.5], [0.0, 3.324, 5.5], [0.0, 6.65, 5.5], [0.0, 9.976, 5.5], [-6.651, 3.326, 7.834], [-6.651, 6.651, 7.834], [-6.651, 9.977, 7.834], [-3.326, 3.326, 7.834], [-3.326, 6.651, 7.834], [-3.326, 9.977, 7.834], [0.0, 0.0, 7.834], [-0.0, 3.326, 7.834], [-0.0, 6.651, 7.834], [0.0, 9.977, 7.834], [-4.988, 4.988, 7.834], [-4.988, 8.314, 7.834], [-4.988, 11.639, 7.834], [-1.663, 4.988, 7.834], [-1.663, 8.314, 7.834], [-4.988, 1.663, 7.834], [-8.314, 4.988, 7.834], [1.663, 4.988, 7.834], [1.663, 8.314, 7.834], [-1.663, 1.663, 7.834], [-4.985, 4.997, 10.164], [-4.986, 8.307, 10.16], [-4.986, 11.635, 10.17], [-1.663, 4.993, 10.168], [-1.668, 8.311, 10.173], [-4.987, 1.666, 10.17], [-8.307, 4.99, 10.173], [1.669, 4.986, 10.163], [1.663, 8.314, 10.173], [-1.659, 1.663, 10.175], [-6.651, 3.324, 10.201], [-6.651, 6.648, 10.199], [-6.649, 9.976, 10.197], [-3.324, 3.322, 10.202], [-3.322, 6.647, 10.202], [-3.323, 9.972, 10.199], [0.003, -0.003, 10.222], [0.001, 3.32, 10.208], [0.0, 6.651, 10.203], [-0.0, 9.973, 10.22], [-6.651, 3.333, 12.43], [-6.648, 6.671, 12.456], [-6.639, 9.977, 12.433], [-3.332, 3.322, 12.435], [-3.327, 6.635, 12.463], [-3.317, 9.968, 12.432], [-6.642, 13.304, 12.46], [-0.002, 3.338, 12.441], [0.012, 6.64, 12.434], [0.001, 9.97, 12.457], [-4.975, 5.001, 12.528], [-4.995, 8.302, 12.526], [-4.987, 11.621, 12.533], [-1.656, 5.003, 12.537], [-1.684, 8.322, 12.552], [-4.992, 1.678, 12.53], [-8.294, 4.981, 12.542], [1.671, 4.979, 12.52], [1.657, 8.309, 12.523], [-1.657, 1.664, 12.519], [-1.406, 20.904, 14.816], [-4.286, 14.86, 14.826], [-6.403, 13.061, 15.317], [-3.549, 18.784, 15.062], [-5.83, 17.19, 15.137], [-8.22, 15.252, 14.807], [-10.391, 13.404, 15.297], [-5.201, 21.242, 14.808], [-7.752, 19.242, 15.0], [-10.001, 17.636, 15.124], [-2.048, 12.226, 14.816], [-9.25, 21.671, 14.87], [-1.735, 16.561, 14.993], [-2.601, 10.417, 17.014], [-2.087, 14.492, 16.982], [-4.227, 12.741, 17.011], [-1.448, 18.649, 16.951], [-3.756, 16.792, 17.067], [-6.111, 15.11, 17.094], [-8.409, 13.234, 17.156], [-3.275, 20.857, 17.055], [-5.599, 19.192, 17.05], [-7.915, 17.302, 17.066], [-10.204, 15.575, 17.071], [-7.384, 21.328, 17.063], [-9.723, 19.678, 17.069], [-1.246, 20.66, 19.114], [-4.06, 14.776, 19.114], [-6.362, 12.985, 19.114], [-3.548, 18.869, 19.114], [-5.851, 17.078, 19.114], [-8.153, 15.288, 19.114], [-10.455, 13.497, 19.114], [-5.339, 21.171, 19.114], [-7.642, 19.38, 19.114], [-9.944, 17.59, 19.114], [-2.27, 12.474, 19.114], [-9.432, 21.683, 19.114], [-1.758, 16.567, 19.114], [-2.525, 10.427, 21.152], [-2.014, 14.52, 21.152], [-4.316, 12.729, 21.152], [-1.502, 18.613, 21.152], [-3.804, 16.822, 21.152], [-6.107, 15.032, 21.152], [-8.409, 13.241, 21.152], [-3.293, 20.915, 21.152], [-5.595, 19.125, 21.152], [-7.897, 17.334, 21.152], [-10.2, 15.543, 21.152], [-7.386, 21.427, 21.152], [-9.688, 19.636, 21.152]]}, "structure_relaxed_by_DFT": {"cell_angstrom": [[3.326, 9.977, 0.0], [-9.977, 3.326, 0.0], [0.0, 0.0, 26.652]], "elements": ["Zr", "Zr", "Zr", "Zr", "Zr", "Zr", "Zr", "Zr", "Zr", "Zr", "C", "C", "C", "C", "C", "C", "C", "C", "C", "C", "Zr", "Zr", "Zr", "Zr", "Zr", "Zr", "Zr", "Zr", "Zr", "Zr", "C", "C", "C", "C", "C", "C", "C", "C", "C", "C", "Zr", "Zr", "Zr", "Zr", "Zr", "Zr", "Zr", "Zr", "Zr", "Zr", "C", "C", "C", "C", "C", "C", "C", "C", "C", "C", "Zr", "Zr", "Zr", "Zr", "Zr", "Zr", "Zr", "Zr", "Zr", "Zr", "C", "C", "C", "C", "C", "C", "C", "C", "C", "C", "Ag", "Ag", "Ag", "Ag", "Ag", "Ag", "Ag", "Ag", "Ag", "Ag", "Ag", "Ag", "Ag", "Ag", "Ag", "Ag", "Ag", "Ag", "Ag", "Ag", "Ag", "Ag", "Ag", "Ag", "Ag", "Ag", "Ag", "Ag", "Ag", "Ag", "Ag", "Ag", "Ag", "Ag", "Ag", "Ag", "Ag", "Ag", "Ag", "Ag", "Ag", "Ag", "Ag", "Ag", "Ag", "Ag", "Ag", "Ag", "Ag", "Ag", "Ag", "Ag"], "positions_angstrom": [[-4.988, 4.988, 5.564], [-4.988, 8.314, 5.564], [-4.988, 11.639, 5.564], [-1.663, 4.988, 5.564], [-1.663, 8.314, 5.564], [-4.988, 1.663, 5.564], [-8.314, 4.988, 5.564], [1.663, 4.988, 5.564], [1.663, 8.314, 5.564], [-1.663, 1.663, 5.564], [-6.651, 3.324, 5.5], [-6.651, 6.65, 5.5], [-6.651, 9.976, 5.5], [-3.325, 3.324, 5.5], [-3.325, 6.65, 5.5], [-3.325, 9.976, 5.5], [-6.651, 13.301, 5.5], [0.0, 3.324, 5.5], [0.0, 6.65, 5.5], [0.0, 9.976, 5.5], [-6.651, 3.326, 7.834], [-6.651, 6.651, 7.834], [-6.651, 9.977, 7.834], [-3.326, 3.326, 7.834], [-3.326, 6.651, 7.834], [-3.326, 9.977, 7.834], [0.0, 0.0, 7.834], [0.0, 3.326, 7.834], [0.0, 6.651, 7.834], [0.0, 9.977, 7.834], [-4.988, 4.988, 7.834], [-4.988, 8.314, 7.834], [-4.988, 11.639, 7.834], [-1.663, 4.988, 7.834], [-1.663, 8.314, 7.834], [-4.988, 1.663, 7.834], [-8.314, 4.988, 7.834], [1.663, 4.988, 7.834], [1.663, 8.314, 7.834], [-1.663, 1.663, 7.834], [-4.988, 4.996, 10.159], [-4.987, 8.311, 10.156], [-4.986, 11.639, 10.16], [-1.664, 4.995, 10.161], [-1.667, 8.313, 10.163], [-4.989, 1.666, 10.161], [-8.309, 4.993, 10.163], [1.668, 4.989, 10.156], [1.664, 8.317, 10.162], [-1.662, 1.666, 10.166], [-6.651, 3.329, 10.196], [-6.651, 6.653, 10.196], [-6.649, 9.978, 10.191], [-3.324, 3.329, 10.2], [-3.324, 6.65, 10.198], [-3.324, 9.976, 10.194], [0.002, 0.002, 10.209], [0.001, 3.328, 10.2], [-0.0, 6.653, 10.197], [-0.001, 9.977, 10.208], [-6.659, 3.335, 12.436], [-6.662, 6.674, 12.457], [-6.637, 9.993, 12.434], [-3.336, 3.314, 12.442], [-3.325, 6.636, 12.46], [-3.314, 9.976, 12.438], [-6.649, 13.313, 12.454], [-0.01, 3.335, 12.44], [0.02, 6.652, 12.435], [0.005, 9.972, 12.454], [-4.975, 5.003, 12.542], [-4.998, 8.306, 12.537], [-4.989, 11.624, 12.532], [-1.65, 5.01, 12.555], [-1.684, 8.33, 12.549], [-4.993, 1.682, 12.528], [-8.296, 4.982, 12.544], [1.668, 4.984, 12.535], [1.654, 8.313, 12.522], [-1.657, 1.671, 12.521], [-1.409, 20.883, 14.831], [-4.257, 14.848, 14.846], [-6.392, 13.059, 15.301], [-3.545, 18.784, 15.04], [-5.798, 17.174, 15.115], [-8.217, 15.255, 14.82], [-10.379, 13.421, 15.291], [-5.2, 21.252, 14.819], [-7.816, 19.134, 14.917], [-10.076, 17.601, 15.131], [-2.082, 12.202, 14.826], [-9.2, 21.646, 14.85], [-1.731, 16.566, 14.968], [-2.6, 10.398, 16.985], [-2.112, 14.499, 16.968], [-4.226, 12.729, 16.981], [-1.443, 18.646, 16.914], [-3.752, 16.803, 17.04], [-6.108, 15.109, 17.06], [-8.403, 13.233, 17.125], [-3.286, 20.849, 17.025], [-5.616, 19.187, 16.994], [-7.916, 17.292, 17.023], [-10.212, 15.571, 17.054], [-7.379, 21.308, 17.008], [-9.717, 19.675, 17.026], [-1.247, 20.658, 19.056], [-4.061, 14.775, 19.056], [-6.363, 12.984, 19.056], [-3.549, 18.868, 19.056], [-5.852, 17.077, 19.056], [-8.154, 15.286, 19.056], [-10.456, 13.496, 19.056], [-5.34, 21.17, 19.056], [-7.642, 19.38, 19.056], [-9.945, 17.589, 19.056], [-2.27, 12.473, 19.056], [-9.433, 21.682, 19.056], [-1.759, 16.566, 19.056], [-2.526, 10.426, 21.093], [-2.014, 14.519, 21.093], [-4.317, 12.728, 21.093], [-1.503, 18.612, 21.093], [-3.805, 16.821, 21.093], [-6.108, 15.031, 21.093], [-8.41, 13.24, 21.093], [-3.294, 20.914, 21.093], [-5.596, 19.124, 21.093], [-7.898, 17.333, 21.093], [-10.2, 15.542, 21.093], [-7.386, 21.426, 21.093], [-9.689, 19.635, 21.093]]}, "run_times": ["search of a film's placings with PET-MAD (132 atoms): 57 s on 16 vCPUs (Intel Xeon).", "r²SCAN+rVV10 relaxation of a slab, 5 runs (52 to 132 atoms): 136 to 328 s each on 16 vCPUs (AMD EPYC, Intel Xeon)."]}